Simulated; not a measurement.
{"formula": "CsNaTcF6", "space_group": "P-31c", "property": "effective masses", "method": {"name": "r²SCAN without spin–orbit coupling or phonons, as the bare bands' conductivity masses, averaged over each edge's carriers at 300 K", "program": "The DFT code and BoltzTraP2 26.3.1"}, "notes": ["A carrier's mass is the harmonic mean over directions.", "The distance to the next band is the least at one k-point, among the states within 0.1 eV of the edge.", "A density-of-states mass is that of one band with both spins which would hold as many carriers.", "The moments are held in their order, which a real crystal may have lost at 300 K. Another order, even of nearly the same energy, can halve or double a heavy mass.", "Values are capped at 50 mₑ. A heavier mass is only rough, and the interpolation's noise can make it far too light.", "The remaining notes are on the crystal's structure and ground state.", "r²SCAN can choose the wrong magnetic order, or give one to a crystal that really has none."], "caution": "Some of these results are doubtful; see the notes after them.", "values": {"electron_mass_mₑ": "over 50", "electron_masses_by_direction_mₑ": {"in the ab plane": "over 50", "along c": "over 50"}, "electron_density_of_states_mass_mₑ": 25, "effective_density_of_conduction_states_at_300_K_per_cm3": 3.2e+21, "conduction_bottom_at": "Γ", "distance_to_the_next_conduction_band_of_its_spin_eV": 0.0, "distance_to_the_conduction_bottom_of_the_other_spin_eV": 1.36, "hole_mass_mₑ": "over 50", "hole_masses_by_direction_mₑ": {"in the ab plane": "over 50", "along c": "over 50"}, "hole_density_of_states_mass_mₑ": 25, "effective_density_of_valence_states_at_300_K_per_cm3": 3.1e+21, "valence_top_at": "M", "distance_to_the_next_valence_band_of_its_spin_eV": 0.0, "distance_to_the_valence_top_of_the_other_spin_eV": 2.74}, "structure": {"cell": {"a": 5.75, "c": 12.678}, "sites": [["Cs", "2b", 0, 0, 0], ["Na", "2c", "1/3", "2/3", 0.25], ["Tc", "2d", "2/3", "1/3", 0.25], ["F", "12i", 0.0467, 0.397, 0.6629]], "relaxed_in": "r²SCAN", "starting_structure": "a calculated one from the Alexandria database"}, "ground_state": {"method": "r²SCAN", "program": "dft", "energy_above_hull_meV_per_atom": 27, "magnetic_order": "ferromagnetic", "kind_of_order_is_decided_in_this_method": false}, "notes_on_the_results": {"notes": ["Electrons, whose edge lies at Γ: 130 mₑ in the ab plane and 200 along c, with a harmonic mean of 140. Their density-of-states mass, that of one band with both spins which would hold as many carriers as all their valleys do, is 25.4 mₑ. At the edge's own wavevector, the next band of its spin lies 0.02 eV higher. Among the states within 0.1 eV of the edge, that vertical distance falls to zero. The other spin's edge lies about 1.36 eV higher.", "Holes, whose edge lies at M: 60 mₑ in the ab plane and 96 along c, with a harmonic mean of 68. Their density-of-states mass, that of one band with both spins which would hold as many carriers as all their valleys do, is 25.0 mₑ. At the edge's own wavevector, the next band of its spin lies 0.03 eV lower. Among the states within 0.1 eV of the edge, that vertical distance falls to zero. The other spin's edge lies about 2.74 eV lower.", "The interpolation failed our checks on a uniform k-mesh of 196 points, so these masses are from one of 1,372, with any finer points near the band edges.", "A check of the slopes at some points suggests that the interpolation makes the electrons about 9% too heavy.", "The remaining notes are on the crystal's structure and ground state.", "The magnetic order is undecided, since the lowest states are too close to rank with confidence.", "Without a U, the gap in r²SCAN of a compound with moments on an open d shell can be several times too narrow."], "on_the_method": {"known_error": "We have no test on magnets or on bands as narrow as its electrons' and holes', whose masses depend strongly on the functional, and whose real carriers often hop as small polarons."}}, "run_times": {"this_property": ["r²SCAN single point with band energies, 12 runs (18 atoms, 147 k-points, spin-polarised): from 12 s (bands at 28 k-points) to 72 s (bands at 320 k-points) on 16 vCPUs (AMD EPYC), summing to 6.6 min.", "BoltzTraP2, band interpolation and Boltzmann transport, 3 runs (18 atoms, 12 bands): from 4 s (28 irreducible k-points) to 6 s (360 irreducible k-points) on 4 vCPUs (Intel Xeon), summing to 15 s.", "Together these used 1.8 vCPU-hours."]}}